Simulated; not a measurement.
{"formula": "La3Mg3PtIn2", "space_group": "P-62m", "property": "electric field gradients and quadrupole couplings", "method": {"name": "r²SCAN", "program": "dft", "known_error": "These runs use's own PAW data, which differ from the ground state's."}, "notes": ["The gradients are for atoms at rest. Vzz is the tensor's principal value of largest size. A coupling is the size of eQVzz/h, for the isotope's tabulated quadrupole moment Q (Stone, IAEA, INDC(NDS)-0833, 2021).", "Spin–orbit coupling is left out, which can move the gradients at and beside Pt and In. In our tests it moved some heavy elements' by next to nothing, and Bi's in Bi₂Se₃ by over half.", "We haven't compared a gradient at Pt with measurement, so the known error doesn't cover it."], "caution": "Some of these results are doubtful; see the notes after them.", "structure": {"cell": {"a": 7.667, "c": 4.789}, "sites": [["La", "3f", 0.3931, 0, 0], ["Mg", "3g", 0.7734, 0, 0.5], ["Pt", "1a", 0, 0, 0], ["In", "2d", "1/3", "2/3", 0.5]], "relaxed_in": "r²SCAN", "starting_structure": "a calculated one from the Open Quantum Materials Database"}, "values": {"sites": {"La": {"Vzz_1e21_V_per_m2": 8.4, "asymmetry": 0.0, "isotope": "139La", "quadrupole_coupling_size_MHz": 41.9, "highest_NQR_line_MHz": 8.97}, "Mg": {"Vzz_1e21_V_per_m2": 0.12, "asymmetry": 0.96, "isotope": "25Mg", "quadrupole_coupling_size_MHz": 0.597, "highest_NQR_line_MHz": 0.159}, "Pt": {"Vzz_1e21_V_per_m2": -26.3, "asymmetry": 0.0, "Vzz_axis": "along c"}, "In": {"Vzz_1e21_V_per_m2": -9.56, "asymmetry": 0.0, "isotope": "115In", "quadrupole_coupling_size_MHz": 179, "highest_NQR_line_MHz": 29.8}}}, "ground_state": {"method": "r²SCAN", "program": "dft", "energy_above_hull_meV_per_atom": 36, "magnetic_order": "none"}, "notes_on_the_results": {"notes": ["By Löwdin's projections in the DFT code, Pt's d orbitals hold 9.17 electrons, and dxy + dx²−y² − (dxz + dyz)/2 − dz² is −0.07, with z along the axis of Vzz. These counts move charge from anions to cations, so they compare only between sites with like neighbours, and to about 0.03 electron. A positive imbalance makes Vzz more positive, but uneven p orbitals, which aren't counted, often outweigh it.", "The gradient at Pt is what is left of large parts that cancel.", "At La, Mg and In, a coarser mesh of k-points may change the gradient by up to a quarter, or by 0.04 × 10²¹ V/m² where it is small.", "Where the asymmetry is near 1, Vzz's sign and axis say little."]}, "run_times": {"this_property": ["r²SCAN single point with electric field gradients (9 atoms, 2,057 k-points): 2.4 min on 4 vCPUs (Intel Xeon).", "r²SCAN single point with electric field gradients on a coarser k-mesh as a check (9 atoms, 1,053 k-points): 48 s on 4 vCPUs (Intel Xeon).", "r²SCAN single point (9 atoms, 539 k-points): 32 s on 4 vCPUs (AMD EPYC).", "Together these used 15 vCPU-minutes."]}}